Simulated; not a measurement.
{"formula": "NaH2PO4", "space_group": "P2_1/c", "property": "elastic stiffness", "method": {"name": "r²SCAN, from the stresses under strains of about 1% with the atoms relaxed, at 0 K", "program": "dft", "known_error": "In our tests of r²SCAN on semiconductors and insulators without moments, the bulk modulus was typically 6% from the measured one (167 crystals), and the shear modulus 4%, mostly too high (57)."}, "notes": ["The constants are the independent ones, in Voigt's notation, with x along a and y in the plane of a and b.", "The first three moduli are a polycrystal's, as Hill's means of Reuss's and Voigt's bounds, and they give the sound speeds and the Debye temperature. The hydrostatic bulk modulus is a single crystal's, in the limit of zero pressure. The minimum conductivity is Cahill's estimate of what vibrations alone would carry in the same solid fully disordered, at high temperature, and isn't the crystal's.", "An elastically stable crystal can still have unstable vibrations.", "The remaining notes are on the crystal's structure and ground state.", "The gap in r²SCAN is typically 20 to 30% too narrow, by our tests."], "caution": "The crystal's structure or ground state is in some doubt; see the notes after the results.", "structure": {"cell": {"a": 6.811, "b": 13.407, "c": 7.286, "beta": 92.84}, "sites": [["Na", "4e", 0.1408, 0.0983, 0.5029], ["Na", "4e", 0.3534, 0.6023, 0.2659], ["H", "4e", 0.0025, 0.5316, 0.3435], ["H", "4e", 0.0525, 0.7264, 0.6504], ["H", "4e", 0.4478, 0.2335, 0.5227], ["H", "4e", 0.4864, 0.5939, 0.6172], ["P", "4e", 0.1759, 0.1298, 0.9859], ["P", "4e", 0.329, 0.6314, 0.8557], ["O", "4e", 0.0741, 0.0971, 0.1651], ["O", "4e", 0.0792, 0.2313, 0.9224], ["O", "4e", 0.1478, 0.0515, 0.8373], ["O", "4e", 0.1987, 0.5723, 0.9754], ["O", "4e", 0.2488, 0.725, 0.7653], ["O", "4e", 0.3906, 0.1542, 0.0325], ["O", "4e", 0.406, 0.5568, 0.7057], ["O", "4e", 0.4776, 0.1596, 0.5213]], "relaxed_in": "r²SCAN", "starting_structure": "a measured one from the Crystallography Open Database"}, "values": {"bulk_modulus_GPa": 36.5, "shear_modulus_GPa": 20.2, "young_modulus_GPa": 51.2, "poisson_ratio": 0.27, "elastically_stable": true, "elastic_constants_GPa": {"C11": 70.3, "C12": 33.8, "C13": 25.0, "C22": 83.6, "C23": 22.1, "C33": 41.5, "C44": 18.8, "C55": 22.9, "C66": 27.5, "C15": 6.4, "C25": -1.8, "C35": 8.2, "C46": 4.1}, "density_g_per_cm3": 2.4, "hydrostatic_bulk_modulus_GPa": 33.3, "bulk_modulus_bounds_GPa": [33.3, 39.7], "shear_modulus_bounds_GPa": [19.0, 21.5], "universal_anisotropy_index": 0.85, "bulk_over_shear_modulus": 1.8, "young_moduli_along_x_y_z_GPa": [48.9, 62.1, 29.1], "linear_compressibilities_along_x_y_z_per_TPa": [5.9, 4.09, 20.0], "longitudinal_sound_speed_km_per_s": 5.14, "transverse_sound_speed_km_per_s": 2.9, "mean_sound_speed_km_per_s": 3.23, "debye_temperature_K": 441, "minimum_lattice_thermal_conductivity_W_per_m_K": 1.3}, "measured": ["Measured: density 2.36 g/cm³."], "ground_state": {"method": "r²SCAN", "program": "dft", "energy_above_hull_meV_per_atom": 0, "magnetic_order": "none"}, "notes_on_the_results": {"notes": ["The remaining notes are on the crystal's structure and ground state.", "Learned potentials relaxed some other structures of this formula and put them higher, and DFT didn't calculate them, so one may still be lower."]}, "run_times": {"this_property": ["r²SCAN relaxation in a fixed cell for the elastic constants, 9 runs (64 atoms, 36 k-points): from 23 s (2 steps) to 3.0 min (8 steps) on 16 vCPUs, summing to 13 min."]}}